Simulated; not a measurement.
{"formula": "Ti2VO5", "space_group": "C2/c", "property": "magnetic ground state among collinear orders", "method": {"name": "r²SCAN+U (U = 1.4 eV on Ti and 1 eV on V)", "program": "dft", "known_error": "On oxides and halides with a U in our tests, it told rightly whether a magnet has a net moment or is an antiferromagnet in 158 of 184, missed measured ordered moments by 0.3 μB on average, and gave an order to 10 of 11 that really have none."}, "notes": ["The moments are spins alone, and a site's is that within a sphere whose radius is about 0.4 of its atom's shortest bond.", "In our tests on oxides, the gap in r²SCAN with a U missed measured ones by 0.5 eV on average, and was about as often too wide as too narrow."], "caution": "Some of these results are doubtful; see the notes after them.", "structure": {"cell": {"a": 10.082, "b": 5.119, "c": 7.095, "beta": 110.76}, "sites": [["Ti", "8f", 0.1321, 0.4853, 0.2159], ["V", "4a", 0, 0, 0], ["O", "4e", 0, 0.2132, 0.25], ["O", "8f", 0.0845, 0.3533, 0.9427], ["O", "8f", 0.1953, 0.1714, 0.6639]], "relaxed_in": "r²SCAN+U (U = 1.4 eV on Ti and 1 eV on V)", "starting_structure": "a calculated one from the Open Quantum Materials Database"}, "values": {"magnetic_order": "antiferromagnetic", "kind_of_order_is_decided_in_this_method": true, "net_moment_μB_per_formula_unit": 0.0, "site_moments_μB": {"Ti": [0.06, -0.06, 0.0], "V": [2.02, -2.02]}, "list_of_orders": [{"order": "the ground state's order (spins opposed in all of the V–V pairs at 3.55 Å, all at 5.11 Å and half at 5.65 Å)", "energy_meV_per_magnetic_atom": -2.7}, {"order": "spins opposed in all of the V–V pairs at 3.55 Å, none at 5.11 Å and half at 5.65 Å", "energy_meV_per_magnetic_atom": -1.7}, {"order": "parallel spins", "energy_meV_per_magnetic_atom": 0}, {"order": "spins opposed in half of the V–V pairs at 3.55 Å, none at 5.11 Å and 1/4 at 5.65 Å", "energy_meV_per_magnetic_atom": 1.1}]}, "ground_state": {"method": "r²SCAN+U", "program": "dft", "energy_above_hull_meV_per_atom": 11}, "notes_on_the_results": {"notes": ["By their coarse meshes of k-points, the list's energies can be several meV off.", "Spins are opposed in all of the V–V pairs at 3.55 Å and in all at 5.12 Å.", "This is the lowest state found from 12 collinear starts. The list's distances and energies, per V, are from rougher runs with fewer k-points, on the structure relaxed from parallel spins. With the two compared states relaxed and with the full k-points, this state lies 3.9 meV per V below parallel spins. The list leaves out further states, from +2.2 up."]}}